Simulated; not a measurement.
{"formula": "ZrNbGe2Sb2", "space_group": "P4mm", "property": "orbital make-up of the electronic states", "method": {"name": "r²SCAN, with Löwdin's projections of the states", "program": "our DFT code", "known_error": "In our tests on 61 crystals, our DFT code and VASP agreed within 0.05 eV on a centre and 1 point on a share nine times in ten, but another choice of orbitals often changes a share by 10 to 60% of itself, and typically moves a centre by 0.1 eV, or by 0.3 for an early metal's d and 0.7 for a metal's p."}, "notes": ["Our DFT code projects the states on free atoms' orbitals, made orthogonal by Löwdin's method, and our own script averages over energy, so counts and shares are approximate.", "A shell's centre is the mean energy of the middle 80% of its filled states, over all its element's atoms, and its marks are the means around their 10% and 90% points. Its count includes its share of the bonds, so a formally empty shell has one too.", "Energies are from the Fermi level, and states are counted down to −17 eV. A shell may have gaps between its marks, so its centre is a mean and needn't be a level. Weight in a distant band can pull a mark far out, and the centre too.", "Densities of states are of both spins, and are converged to about 5%, except beside narrow peaks and in dips. Those at the Fermi level are averaged over about 0.1 eV, so beside a steep edge they take in its tail.", "The rest of the states lies in shells that aren't named, such as most elements' outer s, or in no orbital, as between the atoms. Most metals' empty p shells aren't projected on, so their neighbours' counts and shares take in part of that weight.", "These states are calculated without spin–orbit coupling, which would split Sb 5p."], "structure": {"cell": {"a": 3.773, "c": 8.486}, "sites": [["Zr", "1a", 0, 0, 0], ["Nb", "1b", 0.5, 0.5, 0.4945], ["Ge", "2c", 0.5, 0, 0.2548], ["Sb", "1a", 0, 0, 0.6306], ["Sb", "1b", 0.5, 0.5, 0.853]], "relaxed_in": "r²SCAN", "starting_structure": "a calculated one from the Open Quantum Materials Database"}, "values": {"filled_shells": {"Zr 4d": {"electrons_per_atom": 3.3, "centre_eV": -2.21, "lower_mark_eV": -7.1, "upper_mark_eV": -0.6}, "Nb 4d": {"electrons_per_atom": 4.4, "centre_eV": -2.47, "lower_mark_eV": -6.9, "upper_mark_eV": -0.7}, "Ge 4s": {"electrons_per_atom": 1.3, "centre_eV": -8.82, "lower_mark_eV": -11.7, "upper_mark_eV": -4.2}, "Ge 4p": {"electrons_per_atom": 2.7, "centre_eV": -3.54, "lower_mark_eV": null, "upper_mark_eV": -1.3}, "Sb 5s": {"electrons_per_atom": 1.6, "centre_eV": -9.58, "lower_mark_eV": -11.5, "upper_mark_eV": -5.9}, "Sb 5p": {"electrons_per_atom": 3.3, "centre_eV": -3.15, "lower_mark_eV": -6.3, "upper_mark_eV": -1.2}}, "states_at_the_fermi_level_per_eV_per_atom": 0.28, "mean_states_per_eV_per_atom_in_ranges_from_the_fermi_level": {"−1.5 to 0 eV": 0.48, "−0.3 to 0 eV": 0.29, "0 to 0.3 eV": 0.26, "0 to 1.5 eV": 0.35}, "shares_at_the_fermi_level_percent": {"Nb 4d": 34, "Zr 4d": 31, "Sb 5p": 16, "Ge 4p": 12, "Ge 4s": 1, "Sb 5s": 1, "the rest": 4}, "states_at_the_fermi_level_per_eV_per_atom_of_its_element": {"Zr 4d": 0.52, "Nb 4d": 0.57, "Ge 4s": 0.012, "Ge 4p": 0.1, "Sb 5s": 0.01, "Sb 5p": 0.13}}, "ground_state": {"method": "r²SCAN", "program": "our DFT code", "energy_above_hull_meV_per_atom": 4, "magnetic_order": "none"}, "notes_on_the_results": {"notes": ["Part of Ge 4p lies far down, among the s bands, which pull its lower mark down to −8.9 eV, so that isn't given as a value.", "Within 1.5 eV of the Fermi level the density of states, per eV and atom and averaged over about 0.1 eV, is highest (0.94) at −1.45 eV. Within 1.5 eV of the Fermi level it is lowest (0.25) at +0.90 eV."]}, "run_times": {"this_property": ["Our DFT code, r²SCAN single point with density of states (6 atoms, 500 k-points, 2,312-point k-mesh for the density of states): 54 s on 4 vCPUs (AMD EPYC)."]}}